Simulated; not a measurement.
{"film": "amorphous Ga–Zn oxide (Ga:Zn = 2:1)", "defect": "one added H", "method": "Plane-wave PAW DFT in VASP 6.6.1, with the potentials In_d, Ga_d_GW, Zn, O and H, at 450 eV, in a periodic amorphous cell of about 72 metal atoms, made self-consistent at the one k-point (¼, ¼, ¼). Each run begins with a rough one in PBEsol, which in a charged cell gives a BRMIX warning, as it starts from neutral atoms. Every run is a single point at a structure that r²SCAN relaxed in our DFT code, in a cell that a learned potential had quenched. A defect's structure is a minimum from a search about one site. It needn't be the lowest there, nor its charge the stable one. The cell has one defect for about 100 O, and a uniform background cancels any charge. Its O are matched to the perfect film's by the least movement, which also names any vacant site, and a distance from the defect is from the nearest of that site and its H. r²SCAN and LAK are meta-GGAs, and HSE06 is a screened hybrid. A quadrupole coupling, as NMR sees it, is C_Q = eQV_zz/h, where V_zz is the largest principal value in size of the electric field gradient at the nucleus, with the atoms at rest and no spin. η is that tensor's asymmetry, from 0 to 1, and near 1 the sign of C_Q means little. Q is 2.85783 for ²H, −25.58 for ¹⁷O, 772 for ¹¹⁵In, 107 for ⁷¹Ga and 122 for ⁶⁷Zn, in mb (Pyykkö, Mol. Phys. 116, 1328, 2018), the last good to 8%. The cores are frozen, so their polarisation is left out. The atoms described are any H, any hydroxyl's O, the nearest metal to any H on metal and, where electrons are trapped, the nearby metal or pair of metals whose spheres gain most s electrons in r²SCAN. Beside an H, those must also match the metals that hold the electrons in our DFT code. If that leaves no O or no metal, the most changed one is added, which is that within 4 Å whose 1s level the defect moves most, up or down. In, Ga and Zn count as bonded to O within 2.65, 2.35 and 2.5 Å, and to H within 2.45, 2.2 and 2.25, and H to O within 1.3.", "film's_making": "The film is modelled by 8 cubic, periodic and stoichiometric cells of 168 atoms, with no surface and no hydrogen of their own. A learned potential cooled each from a melt, at 10 K/ps from 1,900 to 700 K, at no pressure. r²SCAN relaxed the cells to zero pressure, though a cube keeps a shear stress of about 1 GPa, and aged them: it put a vacancy (neutral, and +2) or a proton at each O, or a hydride beside each metal atom, relaxed, undid that and relaxed again, and kept any form that was over 0.04 eV lower with no O–O or metal–metal bond. A wider search can still find lower ones. A sputtered or ALD film isn't made so, and its structure may differ.", "known_errors": "Against PySCF's r²SCAN with all electrons in 11 small molecules, the gradients at In, Ga and Zn were on average 10 to 12% too small with the usual potentials, and 2 to 4% with semicore ones, which free the next s and p shells. With either they were about 4% too small at O, and 3% too large at H. In four cells of amorphous InGaZnO₄, semicore potentials raised In's by 10%, Ga's by 9% and Zn's by 4%. No value here is corrected for that. In five defects' cells with the usual potentials, a cutoff of 600 eV or four k-points moved an element's in r²SCAN by under 1% on average. No larger cell was tried, and no second code has repeated a film.", "lab_check": "Against seven measured couplings of Zn, Ga and O in crystalline oxides and hydroxides, r²SCAN's median miss was 20%, which misses our bar of 15%, LAK's 20% and HSE06's 18%. r²SCAN's were 20 to 26% too small at three Ga, 43% at the one Zn, and up to 17% too large at three O. With semicore potentials, which we tried afterwards, its median miss was 18%. We found none at In or H, or in a film.", "series": "Quadrupole couplings: added H atoms in amorphous Ga–Zn oxide (Ga:Zn = 2:1)", "cell": {"name": "cell 7, site 140", "atoms_with_no_defect": "Ga48 Zn24 O96", "side_Å": 12.9, "film's_density_g/cm³": 5.08}, "charge": "+1", "hydrogen_is": "a hydroxyl", "atoms_within_4_Å_of_the_defect_or_described_below,_by_their_numbers_in_this_cell,_xyz_in_Å": "H 168: 0.00 0.00 0.00; O 105: -0.06 -0.77 0.59; O 72: -0.27 0.88 -1.77; Ga 14: 0.69 -2.15 -0.45; Ga 7: -2.06 -0.83 1.35; O 131: -2.59 -0.43 -0.37; Ga 12: -2.06 1.01 -1.41; O 140: 2.45 -1.58 -0.29; O 76: -0.18 -2.08 -2.12; Ga 32: -0.07 -0.44 -3.11; O 133: 0.61 0.86 3.05; Zn 57: 1.36 1.95 -2.29; Ga 40: 0.46 -0.97 3.12; O 97: -2.27 0.81 2.30; O 163: -0.36 2.99 1.61; O 117: -1.08 -1.84 2.67; O 99: 2.96 1.24 -1.24; Ga 37: -0.94 1.93 2.99; O 148: 1.71 -2.30 2.45; Ga 45: 3.50 -0.48 -1.38; O 93: -2.71 2.68 -0.68; Ga 18: 3.17 -1.70 1.46; O 104: 1.52 0.31 -3.57; O 164: 0.44 3.81 -0.79; Ga 30: 1.19 3.67 0.89; O 142: 0.68 -3.91 0.00; Zn 62: 2.48 1.49 2.73", "about_this_form": ["The film doesn't go back once this defect is undone, so its changes include a lasting rearrangement."], "nuclei": [{"nucleus": "²H of atom 168", "is": "a hydroxyl's H", "neighbours_(and_how_many_O_each_metal_has)": "nearest O at 0.979 and 1.99 Å; its O has Ga at 1.89 Å (4 O), Ga at 2.14 Å (5 O)", "C_Q_MHz": {"r²SCAN": 0.256, "LAK": 0.256, "HSE06": 0.257}, "η": {"r²SCAN": 0.09, "LAK": 0.09, "HSE06": 0.09}}, {"nucleus": "¹⁷O of atom 105", "is": "a hydroxyl's O", "neighbours_(and_how_many_O_each_metal_has)": "Ga at 1.89 Å (4 O), Ga at 2.14 Å (5 O); H at 0.979 Å", "from_the_defect_Å": 0.98, "in_the_perfect_film": "Ga at 1.86 Å (4 O), Ga at 1.86 Å (4 O), Ga at 2.04 Å (5 O)", "moved_from_there_Å": 0.86, "in_the_perfect_film_in_r²SCAN": {"C_Q_MHz": 5.88, "η": 0.7}, "C_Q_MHz": {"r²SCAN": 6.23, "LAK": 6.15, "HSE06": 6.33}, "η": {"r²SCAN": 0.86, "LAK": 0.96, "HSE06": 0.84}}, {"nucleus": "⁷¹Ga of atom 40", "is": "the most changed metal within 4 Å", "neighbours": "O at 1.82, 1.84, 1.90 and 1.94 Å; nearest metal Zn at 2.84 Å", "from_the_defect_Å": 3.3, "in_the_perfect_film": "O at 1.86, 1.90, 1.94, 1.96 and 2.04 Å; nearest metal Zn at 2.92 Å", "moved_from_there_Å": 0.22, "in_the_perfect_film_in_r²SCAN": {"C_Q_MHz": -19.0, "η": 0.64}, "C_Q_MHz": {"r²SCAN": 24.8, "LAK": 24.8, "HSE06": 25.6}, "η": {"r²SCAN": 0.83, "LAK": 0.83, "HSE06": 0.83}}], "other_atoms_within_4_Å": {"columns": "the atom (and its neighbours), its distance from the defect in Å, C_Q in MHz in the perfect film in r²SCAN, the same here in r²SCAN, LAK and HSE06, and η here in r²SCAN", "rows": ["O 72 (Ga2Zn) 1.99 4.96 4.18 3.88 4.35 0.34", "Ga 14 (4 O) 2.30 -14.9 18.1 18.0 18.6 0.80", "Ga 7 (5 O, was 4 O) 2.60 -9.7 -23.7 -23.9 -24.6 0.52", "O 131 (Ga2Zn) 2.65 5.05 5.35 5.03 5.49 0.62", "Ga 12 (4 O) 2.69 -17.4 -12.4 -12.5 -13.1 0.86", "O 140 (Ga3) 2.93 5.88 5.60 5.19 5.83 0.20", "O 76 (Ga3) 2.98 6.31 6.11 5.72 6.29 0.15", "Ga 32 (4 O) 3.14 15.2 16.8 16.8 17.5 0.82", "O 133 (Ga2Zn) 3.23 6.92 6.38 6.04 6.52 0.26", "Zn 57 (4 O) 3.30 -19.3 -19.7 -20.1 -20.5 0.53", "O 97 (Ga2Zn) 3.33 5.68 5.97 5.58 6.19 0.38", "O 163 (Ga2Zn) 3.41 5.90 5.71 5.33 5.90 0.75", "O 117 (Ga2Zn, was GaZn2) 3.42 -3.38 6.16 5.80 6.34 0.42", "O 99 (Ga2Zn) 3.44 6.73 6.67 6.24 6.85 0.42", "Ga 37 (4 O) 3.68 12.3 -11.7 -11.7 -12.1 0.85", "O 148 (Ga2Zn2) 3.77 3.59 3.59 3.46 3.67 0.25", "Ga 45 (4 O) 3.79 -14.5 -15.6 -15.7 -16.4 0.57", "O 93 (Ga2Zn2) 3.87 3.18 3.47 3.29 3.56 0.37", "Ga 18 (4 O) 3.88 -9.9 11.1 11.1 11.4 0.61", "O 104 (Ga2Zn) 3.89 -4.83 -4.84 -4.54 -5.05 0.96", "O 164 (GaZn2) 3.91 3.75 3.78 3.59 3.89 0.51", "Ga 30 (4 O) 3.96 -13.0 -14.3 -14.2 -14.9 0.10", "O 142 (GaZn3, was GaZn2) 3.97 -3.68 -3.35 -3.22 -3.48 0.99", "Zn 62 (4 O) 3.98 11.5 -13.7 -13.8 -14.0 0.94"]}, "run_times": ["r²SCAN ground state, with core levels and field gradients, in VASP, 2 runs (168 to 169 atoms): 568 to 782 s each on 16 vCPUs (AMD EPYC).", "LAK ground state, with core levels and field gradients, in VASP (169 atoms): 800 s on 16 vCPUs (AMD EPYC).", "HSE06 ground state, with core levels and field gradients, in VASP (169 atoms): 2,487 s on 16 vCPUs (Intel Xeon)."]}